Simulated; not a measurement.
{"material": "amorphous SiO₂/largely crystalline HfO₂ with an oxide layer of Nd, at 3.6×10¹⁴ cations/cm²", "family": "thinner and thicker dipole layers between amorphous silica and largely crystalline hafnia", "design": {"dopant": "Nd", "codopant": null, "share": 50, "cations": 4}, "added_cations_1e14_per_cm2": {"Nd": 3.63}, "method": "Learned potentials made this structure. NEP89 quenched the two films, and PET-MAD relaxed them, and then, with every mass set to 25 u, melted the middle of the stack at 5000 K, held it at 3200 K for 4.5 ps, cooled it to 1400 K in 9 ps and then to 100 K, and relaxed it. r²SCAN in our DFT code at 500 eV (PAW, Γ point, dipole correction) then relaxed it for up to 12 steps, towards 0.12 eV/Å. Atoms tagged 0 stayed where the potentials put them, and those tagged 2 moved as one body. The undoped stacks' and crystalline oxides' values were calculated beforehand in our DFT code, with the same PAW files. A threshold shift is the vacuum step of a blank, which is the same stack with a layer of HfO₂, less this stack's. The learned potential is poor for open 4f shells, so it melted La in place of Nd, and only the DFT relaxation tells the two apart. There Nd is trivalent, with its 4f electrons held in the core, so their levels are left out of the gap. The blank's layer has as many cations as this one. What HSE06 adds to the blank is taken from a blank with eight. No cell was tested for whether bonds still join the silica to the hafnia.", "check_against_measurements": "At this dose the method failed its check. With La, Al and Y, mean shifts from the blank were 0.165 V off, where predicting no shift gives 0.166, though the three came out in the measured order. From the stack with no layer, which wasn't the check's zero, they were 0.05 V off. The measured values were interpolated or scaled from other doses, and the other elements and quantities are unchecked at this one. No measured shift was compared for Nd.", "limits": "There is no silicon channel, gate metal or fixed charge, and the layer was put at the interface by hand. The potentials have no explicit long-range electrostatics. PET-MAD's energies favour large dipoles more than r²SCAN's do, so it probably exaggerates differences between layers. The slab's free faces can set its gap. The melt's height is fixed by an assumed volume for each oxide, which the added thickness mostly repeats.", "note": "This is one small glass. Its step scatters from glass to glass by 0.6 to 1.2 V, depending on the layer, so only the mean of many is a prediction. A state's shares are as our DFT code divides it among the atoms, and another division would give other shares.", "caution": "Some of these results are doubtful; see the notes after them.", "zero_of_the_shifts": "The blank only adds HfO₂ to HfO₂, which should shift nothing, yet its vacuum step lies 0.21 ± 0.05 V from that of the stack with no layer, for an unknown cause. So the zero of these shifts is unsure by about that much, and those from the blank were mostly more negative than the measured ones.", "threshold_shift_of_all_cells_V": {"mean": -0.3, "standard_error": 0.073, "cells": 127, "mean_from_the_stack_with_no_layer": -0.086}, "r2SCAN": {"vacuum_step_hafnia_less_silica_eV": -1.182, "slab_gap_eV": 4.411, "highest_filled_state_shares": {"Si": 0.0, "O": 0.95, "Hf": 0.05, "Nd": 0.0}, "lowest_empty_state_shares": {"Si": 0.02, "O": 0.45, "Hf": 0.51, "Nd": 0.02}, "threshold_shift_V": -0.511, "largest_force_left_eV_per_angstrom": 0.079, "dopants": {"Nd": {"effective_coordination_number": 4.16, "oxygen_bond_angstrom": 2.31, "share_of_its_oxygens_on_Si": 0.75, "share_of_its_oxygens_on_Hf": 0.5}}, "Si_O_Si_bridges": 38, "oxygens_on_one_Si": 20, "O_O_bonds": 0}, "structure_from_the_learned_potentials": {"cell_angstrom": [10.5, 10.5, 28.0], "elements": "Si Si O O O Si O Si Si O O Si O O Si O O O O O O Si O O Si Si Si Si O O O Si O O O O Si O Si O O O O O Si O O O Si O O Si O Si O O Si O O O Si O Si O O O O O Si O Si O Hf O Hf O O O O O O O O O Hf Hf Hf Hf O O O O O O O Hf Hf Hf O O O O O Hf Hf O O O O Hf O Hf O O O Hf O Hf Hf O Hf O O Hf O O O O Hf Hf Hf O Hf O O O O O Hf O Hf O O O Nd O O Nd O O O O Nd Nd", "tags": "1101001110111000010010110100001001100010000000110111110001011111001110111111111111212121212221121122212222212222121221221212122121211121211112221111111111", "positions_angstrom": [[0.041, 6.698, 15.332], [5.709, 7.518, 9.426], [6.332, 1.3, 5.13], [1.468, 2.117, 14.345], [5.314, 8.679, 8.338], [4.929, 1.329, 5.984], [6.115, 1.597, 12.889], [8.45, 4.127, 10.526], [10.321, 9.926, 11.094], [9.841, 3.925, 6.857], [4.412, 1.3, 14.682], [9.346, 0.16, 13.667], [9.924, 3.476, 10.985], [1.359, 10.039, 5.377], [8.41, 9.022, 7.324], [3.289, 8.158, 5.557], [5.456, 6.79, 6.354], [7.412, 3.068, 11.217], [3.045, 9.826, 7.57], [9.927, 9.384, 6.895], [4.474, 6.62, 9.955], [8.284, 3.799, 7.319], [1.662, 2.031, 11.222], [9.005, 8.935, 11.237], [10.483, 0.13, 6.022], [5.188, 6.99, 15.209], [7.74, 1.018, 5.905], [6.879, 6.454, 7.048], [4.402, 2.863, 6.064], [0.426, 1.409, 6.892], [10.039, 0.837, 10.307], [3.821, 6.833, 6.336], [3.861, 0.31, 5.294], [1.487, 4.884, 12.774], [2.015, 0.109, 16.081], [8.003, 7.577, 6.719], [0.567, 2.962, 7.284], [3.082, 6.84, 7.815], [0.316, 2.283, 10.329], [7.867, 2.301, 6.891], [8.279, 9.181, 8.916], [9.19, 0.723, 5.151], [6.716, 6.516, 8.667], [3.444, 5.372, 5.71], [4.472, 10.071, 8.343], [1.948, 3.514, 6.709], [8.238, 9.547, 13.796], [4.199, 10.404, 9.887], [2.856, 9.693, 5.94], [4.898, 6.167, 16.602], [8.722, 1.482, 12.907], [3.382, 5.785, 9.012], [6.481, 8.298, 10.668], [0.928, 1.249, 15.58], [8.104, 3.951, 8.911], [0.556, 2.949, 8.902], [3.469, 4.04, 6.659], [5.799, 5.266, 18.791], [7.447, 10.14, 6.686], [9.725, 5.78, 14.238], [5.19, 2.492, 13.887], [1.359, 7.404, 14.696], [2.646, 7.68, 13.773], [8.579, 5.613, 11.119], [3.98, 4.497, 8.164], [5.157, 0.792, 7.518], [2.105, 5.413, 9.864], [7.279, 0.376, 10.874], [7.403, 1.629, 11.944], [7.414, 4.981, 6.623], [7.673, 9.388, 10.39], [1.027, 9.136, 10.45], [7.705, 6.168, 18.676], [9.447, 7.9, 15.585], [7.578, 1.57, 18.651], [0.014, 10.303, 18.045], [2.436, 5.424, 18.528], [4.212, 3.138, 17.241], [3.169, 9.25, 13.923], [0.598, 7.87, 17.42], [5.561, 7.986, 19.183], [9.351, 2.356, 19.155], [2.33, 9.493, 22.861], [7.614, 5.227, 16.852], [2.328, 2.809, 21.336], [2.174, 3.155, 12.833], [5.827, 8.058, 21.341], [9.225, 8.802, 17.421], [4.078, 6.655, 20.855], [3.688, 8.609, 17.127], [9.329, 9.489, 22.866], [7.578, 9.177, 21.048], [2.327, 1.433, 22.808], [2.463, 0.379, 18.835], [4.946, 0.353, 17.372], [4.08, 0.144, 22.433], [3.959, 10.153, 15.546], [0.642, 6.242, 18.657], [2.328, 6.684, 22.811], [0.578, 9.176, 21.045], [0.581, 6.656, 20.854], [7.624, 10.207, 17.903], [0.578, 3.927, 21.043], [5.828, 2.81, 21.336], [7.579, 0.142, 22.434], [2.326, 4.242, 22.862], [7.576, 6.657, 20.855], [0.346, 5.624, 16.531], [4.077, 1.406, 20.852], [7.579, 5.393, 22.434], [0.581, 1.405, 20.85], [9.328, 2.809, 21.335], [5.507, 8.641, 15.506], [5.83, 4.238, 22.865], [5.854, 2.379, 19.267], [4.078, 5.393, 22.436], [7.58, 1.405, 20.851], [5.921, 9.028, 17.568], [0.579, 5.392, 22.433], [9.329, 6.68, 22.808], [1.966, 9.226, 17.905], [4.079, 3.927, 21.048], [9.253, 7.758, 19.162], [9.328, 8.059, 21.34], [9.447, 5.154, 18.747], [4.081, 9.179, 21.044], [9.328, 1.429, 22.804], [6.434, 6.434, 14.405], [2.329, 8.06, 21.338], [4.004, 1.795, 18.635], [0.579, 0.144, 22.432], [7.378, 2.666, 17.054], [4.098, 6.432, 18.667], [0.566, 2.257, 16.803], [5.828, 9.487, 22.87], [3.879, 6.796, 14.282], [9.329, 4.24, 22.863], [2.281, 2.782, 19.245], [5.85, 4.13, 16.789], [10.012, 0.566, 15.109], [0.718, 1.586, 18.761], [5.829, 1.427, 22.803], [7.579, 3.927, 21.046], [5.826, 6.678, 22.811], [2.865, 9.914, 11.53], [4.099, 3.24, 12.955], [5.932, 3.525, 14.863], [8.121, 7.285, 13.369], [7.453, 7.732, 17.352], [2.322, 7.631, 12.209], [0.147, 10.25, 12.682], [2.386, 7.851, 19.283], [9.27, 3.96, 16.148], [0.616, 6.206, 11.265]]}, "structure_after_r2SCAN": {"cell_angstrom": [10.5, 10.5, 28.0], "elements": "Si Si O O O Si O Si Si O O Si O O Si O O O O O O Si O O Si Si Si Si O O O Si O O O O Si O Si O O O O O Si O O O Si O O Si O Si O O Si O O O Si O Si O O O O O Si O Si O Hf O Hf O O O O O O O O O Hf Hf Hf Hf O O O O O O O Hf Hf Hf O O O O O Hf Hf O O O O Hf O Hf O O O Hf O Hf Hf O Hf O O Hf O O O O Hf Hf Hf O Hf O O O O O Hf O Hf O O O Nd O O Nd O O O O Nd Nd", "tags": "1101001110111000010010110100001001100010000000110111110001011111001110111111111111212121212221121122212222212222121221221212122121211121211112221111111111", "positions_angstrom": [[-0.177, 6.585, 15.302], [5.684, 7.502, 9.419], [6.332, 1.3, 5.13], [1.197, 2.128, 14.357], [5.314, 8.679, 8.338], [4.929, 1.329, 5.984], [5.914, 1.602, 12.759], [8.416, 4.093, 10.535], [10.252, 9.922, 11.031], [9.841, 3.925, 6.857], [4.222, 1.194, 14.563], [9.192, 0.032, 13.599], [9.877, 3.421, 10.983], [1.359, 10.039, 5.377], [8.41, 9.022, 7.324], [3.289, 8.158, 5.557], [5.456, 6.79, 6.354], [7.359, 3.038, 11.193], [3.045, 9.826, 7.57], [9.927, 9.384, 6.895], [4.464, 6.583, 9.947], [8.284, 3.799, 7.319], [1.562, 1.936, 11.23], [8.987, 8.872, 11.19], [10.483, 0.13, 6.022], [4.936, 6.938, 15.159], [7.74, 1.018, 5.905], [6.879, 6.454, 7.048], [4.402, 2.863, 6.064], [0.426, 1.409, 6.892], [9.918, 0.825, 10.242], [3.821, 6.833, 6.336], [3.861, 0.31, 5.294], [1.289, 4.9, 12.728], [1.797, 0.094, 16.059], [8.003, 7.577, 6.719], [0.567, 2.962, 7.284], [3.082, 6.84, 7.815], [0.248, 2.233, 10.295], [7.867, 2.301, 6.891], [8.279, 9.181, 8.916], [9.19, 0.723, 5.151], [6.716, 6.516, 8.667], [3.444, 5.372, 5.71], [4.472, 10.071, 8.343], [1.948, 3.514, 6.709], [8.136, 9.362, 13.663], [4.162, 10.361, 9.891], [2.856, 9.693, 5.94], [4.678, 6.105, 16.559], [8.531, 1.376, 12.917], [3.363, 5.776, 9.004], [6.466, 8.24, 10.672], [0.674, 1.189, 15.551], [8.104, 3.951, 8.911], [0.556, 2.949, 8.902], [3.469, 4.04, 6.659], [5.561, 5.132, 18.764], [7.447, 10.14, 6.686], [9.441, 5.579, 14.344], [4.967, 2.421, 13.794], [1.017, 7.361, 14.503], [2.391, 7.656, 13.701], [8.571, 5.582, 11.144], [3.98, 4.497, 8.164], [5.157, 0.792, 7.518], [2.056, 5.399, 9.804], [7.198, 0.324, 10.844], [7.268, 1.588, 11.904], [7.414, 4.981, 6.623], [7.638, 9.342, 10.386], [0.993, 9.213, 10.362], [7.453, 6.066, 18.627], [9.179, 7.742, 15.576], [7.315, 1.466, 18.61], [-0.241, 10.187, 18.021], [2.211, 5.297, 18.522], [3.984, 3.059, 17.218], [2.914, 9.221, 13.872], [0.348, 7.79, 17.366], [5.283, 7.864, 19.152], [9.085, 2.24, 19.142], [2.065, 9.328, 22.836], [7.329, 5.176, 16.81], [2.063, 2.644, 21.311], [1.916, 3.146, 12.837], [5.563, 7.893, 21.317], [8.97, 8.698, 17.398], [3.813, 6.49, 20.831], [3.427, 8.553, 17.075], [9.065, 9.324, 22.841], [7.313, 9.012, 21.024], [2.063, 1.268, 22.783], [2.209, 0.27, 18.815], [4.701, 0.275, 17.334], [3.815, -0.021, 22.408], [3.723, 10.106, 15.514], [0.451, 6.17, 18.607], [2.064, 6.518, 22.786], [0.314, 9.011, 21.021], [0.316, 6.49, 20.83], [7.361, 10.105, 17.885], [0.313, 3.761, 21.018], [5.564, 2.645, 21.311], [7.315, -0.023, 22.409], [2.061, 4.076, 22.838], [7.312, 6.492, 20.83], [0.283, 5.557, 16.49], [3.812, 1.24, 20.827], [7.314, 5.228, 22.41], [0.316, 1.24, 20.825], [9.064, 2.644, 21.311], [5.255, 8.578, 15.475], [5.565, 4.073, 22.84], [5.596, 2.238, 19.249], [3.813, 5.228, 22.412], [7.315, 1.24, 20.826], [5.651, 8.922, 17.538], [0.314, 5.227, 22.409], [9.064, 6.515, 22.784], [1.724, 9.127, 17.883], [3.814, 3.762, 21.023], [9.012, 7.622, 19.13], [9.064, 7.894, 21.315], [9.233, 5.049, 18.581], [3.817, 9.014, 21.02], [9.064, 1.264, 22.78], [6.156, 6.412, 14.296], [2.065, 7.894, 21.314], [3.75, 1.704, 18.59], [0.315, -0.021, 22.407], [7.162, 2.607, 17.042], [3.884, 6.275, 18.65], [0.247, 2.152, 16.792], [5.563, 9.322, 22.845], [3.572, 6.76, 14.303], [9.064, 4.074, 22.838], [2.009, 2.658, 19.212], [5.633, 4.025, 16.709], [9.822, 0.411, 15.063], [0.45, 1.456, 18.747], [5.565, 1.262, 22.778], [7.314, 3.762, 21.021], [5.561, 6.513, 22.786], [2.755, 9.931, 11.512], [3.837, 3.187, 12.926], [5.688, 3.438, 14.801], [7.964, 7.102, 13.36], [7.19, 7.646, 17.346], [2.167, 7.624, 12.114], [0.037, 10.245, 12.624], [2.101, 7.719, 19.244], [9.119, 3.967, 16.33], [0.562, 6.212, 11.148]]}, "notes_on_the_results": {"known_limit": "Where our DFT code holds a lanthanide's 4f shell in the core, it uses pslibrary's PAW files with an added f projector. That projector was set by agreement with VASP, so a repeat in VASP isn't wholly independent. "}, "run_times": ["melt and quench of 2 cells with the learned potential PET-MAD, 64 runs (154 atoms): 2,499 to 5,071 s each on 4 vCPUs (AMD EPYC, Intel Xeon).", "r²SCAN relaxation in our DFT code, 127 runs (154 atoms): 107 to 627 s each on 16 vCPUs (AMD EPYC, Intel Xeon).", "HSE06 single point in our DFT code, 4 runs (154 atoms): 523 to 857 s each on 16 vCPUs (AMD EPYC, Intel Xeon)."]}